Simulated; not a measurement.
{"formula": "BaAu2Ga5", "space_group": "Immm", "property": "relaxed structure and formation energy", "method": {"name": "r²SCAN", "program": "our DFT code", "known_error": "On alloys and other crystals with few anions or none in our tests, it missed measured formation enthalpies by 0.05 eV per atom and volumes by 1.5% on average. Its competing phases and elements may have used any of our builds. Put on one zero, their energies agreed within 0.13 meV per atom in nine of ten, but about one magnetic run in fifty ended in another state."}, "notes": ["A learned potential took the relaxation's first steps, and DFT finished it. No distortion of lower symmetry was looked for, except any that an order of spins or orbitals brings, so the crystal may be unstable against one.", "The values with spin–orbit coupling rest on a further run, with no atom moved. All the others leave it out. In our tests on six compounds, our DFT code and VASP differed by 0.01 eV per atom on average in the coupling's effect on the formation energy.", "The hull is built from a list of measured and predicted phases of these elements, in the same method. Most of those were relaxed by a learned potential and then loosely by DFT, which in a few left the potential's cell as it was.", "In our tests the cohesive energies of 22 transition metals missed by 0.4 eV per atom on average, and a compound carries its elements' errors in proportion.", "The states at the Fermi level are averaged over about 0.1 eV.", "A label such as Ga1 counts that element's sites, in the structure's order.", "The formation energy is relative to bcc Ba, fcc Au and α-Ga.", "Our list of phases has no other structure of this formula, so none was compared."], "values": {"formation_energy_eV_per_atom": -0.404, "energy_above_hull_meV_per_atom": 52, "cohesive_energy_eV_per_atom": 3.29, "band_gap_eV": 0.0, "states_at_fermi_level_per_eV_per_atom": 0.3, "unenhanced_sommerfeld_coefficient_mJ_per_K2_per_mol_of_atoms": 0.71, "density_g_per_cm3": 8.77, "volume_Å3_per_atom": 20.83, "magnetic_order": "none", "formation_energy_with_spin_orbit_eV_per_atom": -0.417, "band_gap_with_spin_orbit_eV": 0.0, "states_at_fermi_level_with_spin_orbit_per_eV_per_atom": 0.3, "dimensions_of_bonding": 3, "is_polar": false, "nearest_neighbours_Å": {"Au–Ga": 2.5, "Ba–Au": 3.47}, "neighbours": {"Ba": "4 Au at 3.47 Å and 14 Ga (8 at 3.49, 2 at 3.63 and 4 at 3.96 Å)", "Au": "7 Ga (1 at 2.50, 2 at 2.59 and 4 at 2.81 Å) and 2 Ba at 3.47 Å", "Ga1": "2 Au at 2.50 Å (180° apart), 8 Ga at 2.97 Å and 2 Ba at 3.63 Å [cuboctahedron]", "Ga2": "3 Au (1 at 2.59 and 2 at 2.81 Å), 6 Ga at 2.70 to 3.32 Å and 3 Ba (2 at 3.49 and 1 at 3.96 Å) [1 more Ga at 3.94 Å]"}, "lowest_mixture_of_other_formulas": [{"formula": "BaAuGa3", "space_group": "Cmcm", "share_of_atoms": 0.625, "formation_energy_eV_per_atom": -0.594, "structure_is_by_analogy": true}, {"formula": "AuGa2", "space_group": "Fm-3m", "share_of_atoms": 0.375, "formation_energy_eV_per_atom": -0.225, "structure_is_from": "the Materials Project"}], "energy_above_that_mixture_meV_per_atom": 52}, "structure": {"cell": {"a": 4.443, "b": 7.266, "c": 10.323}, "sites": [["Ba", "2a", 0, 0, 0], ["Au", "4j", 0.5, 0, 0.2579], ["Ga", "2d", 0.5, 0, 0.5], ["Ga", "8l", 0, 0.1861, 0.361]], "relaxed_in": "r²SCAN", "before_relaxation": {"source": "a guess, made by putting other elements into a known structure and scaling its cell", "space_group": "Immm", "cell": {"a": 4.34, "b": 7.5, "c": 10.428}, "sites": [["Ba", "2a", 0, 0, 0], ["Au", "4j", 0.5, 0, 0.2601], ["Ga", "2d", 0.5, 0, 0.5], ["Ga", "8l", 0, 0.1865, 0.3544]]}}, "notes_on_the_results": {"notes": ["No moments survive from a start with parallel spins."]}, "run_times": {"relaxation_and_ground_state": ["The learned potential PET-MAD, first guess at the structure, which DFT may not use (8 atoms): 12 s on 4 vCPUs (AMD EPYC).", "Our DFT code, r²SCAN single point, 4 runs (8 atoms): from 12 s (192 k-points, light settings) to 31 s (576 k-points) on 4 vCPUs (Intel Xeon), summing to 76 s.", "Our DFT code, r²SCAN relaxation, 2 runs (8 atoms): 8 s (288 k-points, 5 steps) and 17 s (576 k-points, 4 steps) on 16 vCPUs.", "Our DFT code, r²SCAN single point with band energies (8 atoms, 288 k-points, bands at 228 k-points): 22 s on 16 vCPUs (Intel Xeon).", "Our DFT code, r²SCAN single point with density of states (8 atoms, 135 k-points, 1,080-point k-mesh for the density of states): 16 s on 16 vCPUs (Intel Xeon).", "Our DFT code, r²SCAN+SOC single point with density of states (8 atoms, 135 k-points, 1,080-point k-mesh for the density of states): 67 s on 16 vCPUs (Intel Xeon).", "Together these used 41 vCPU-minutes."]}}